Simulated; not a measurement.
{"formula": "VNbB3", "space_group": "Cmcm", "property": "random alloy", "of": {"alloy": "(V1-xNbx)2B3", "x": 0.5}, "method": {"name": "r²SCAN on a special quasirandom cell of 50 atoms, at 0 K and without the entropy of mixing", "program": "The DFT code, and icet 4.0 for the arrangement", "known_error": "We have no test on such alloys, and in our tests on eight alloys of two metals, the mixing energy missed the measured or fitted one by 17 meV per atom on average, and by 48 in Cu–Au."}, "notes": ["Neither end member was found to have moments, and the cell was calculated without spin.", "V is spread evenly over 2 kinds of site, though real atoms may prefer one.", "The formation energy is relative to bcc Nb, bcc V and α-rhombohedral B."], "values": {"mixing_energy_meV_per_atom": 45.9, "interaction_parameter_eV_per_shared_site": 0.459, "formation_energy_eV_per_atom": -0.787, "density_g_per_cm3": 6.34, "volume_Å3_per_atom": 9.23, "volume_above_vegards_law_percent": 1.2}, "structure": {"cell": {"a": 3.189, "b": 18.971, "c": 3.052}, "sites": [[{"V": 0.5, "Nb": 0.5}, "4c", 0, 0.0696, 0.25], [{"V": 0.5, "Nb": 0.5}, "4c", 0, 0.7967, 0.25], ["B", "4c", 0, 0.3835, 0.25], ["B", "4c", 0, 0.4767, 0.25], ["B", "4c", 0, 0.6667, 0.25]], "relaxed_in": "r²SCAN", "starting_structure": "one between the relaxed V2B3 and Nb2B3, both begun in the structure of V2B3, which is a measured one from the Crystallography Open Database"}, "ground_state": {"method": "r²SCAN", "program": "dft", "energy_above_hull_meV_per_atom": 48}, "notes_on_the_results": {"notes": ["The mixing energy takes the end members on the cell's own k-points, and would be 45.7 meV per atom with them on their usual meshes. In our tests on small cells of metals, the k-points left errors of up to 4 meV per atom in the mixing energy.", "The structure is the supercell's average, in V2B3's symmetry, and the atoms lie up to 0.06 Å from its sites. A learned potential took the relaxation's first steps, and DFT finished it.", "Another structure of this formula, one from Alexandria in space group Cmcm, lies 37 meV per atom below the crystal. That structure has a formation energy of −0.824 eV per atom and 9.2 Å³ per atom, and is listed with 10 atoms in its primitive cell. On its own mesh of k-points, that structure's gap is zero in r²SCAN."]}, "run_times": {"this_property": ["r²SCAN single point, 9 runs (10 atoms): from 10 s (384 k-points, light settings) to 22 s (384 k-points, spin-polarised, light settings) on 4 vCPUs (AMD EPYC), summing to 2.2 min.", "r²SCAN single point, 4 runs (20 atoms, spin-polarised, light settings): from 9 s (196 k-points) to 15 s (240 k-points) on 16 vCPUs (AMD EPYC), summing to 45 s.", "r²SCAN relaxation (10 atoms, 528 k-points, 5 steps): 6 s on 16 vCPUs (AMD EPYC).", "r²SCAN single point with band energies (10 atoms, 640 k-points, bands at 434 k-points): 7 s on 16 vCPUs (AMD EPYC).", "The learned potential PET-MAD, first guess at the structure, which DFT may not use (10 atoms): 9 s on 4 vCPUs (Intel Xeon).", "r²SCAN single point, 6 runs (10 atoms): from 8 s (96 k-points, spin-polarised) to 53 s (1,225 k-points) on 4 vCPUs (Intel Xeon), summing to 2.0 min.", "r²SCAN single point, 2 runs: 21 s (10 atoms, 1,225 k-points) and 1.9 min (50 atoms, 245 k-points) on 16 vCPUs (Intel Xeon).", "r²SCAN relaxation, 2 runs: 8 s (10 atoms, 384 k-points, 6 steps) and 87 s (50 atoms, 96 k-points, 4 steps) on 16 vCPUs (Intel Xeon).", "r²SCAN single point with band energies (10 atoms, 440 k-points, bands at 387 k-points): 11 s on 16 vCPUs (Intel Xeon).", "The learned potential PET-MAD, relaxations of the shaken end members, with the choice of their supercell (50 atoms): 31 s on 4 vCPUs (AMD EPYC).", "icet and the learned potential PET-MAD, search for a special quasirandom structure, and its relaxation to start DFT from (50 atoms): 38 s on 4 vCPUs (AMD EPYC).", "Together these used 1.7 vCPU-hours.", "Its runs, timed or not, include those on its pure end members."]}}